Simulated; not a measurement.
{"material": "amorphous In₅₄Zn₃₄Si₆Sn₆ oxide", "nominal_atomic_percent": {"In": 22.59, "O": 58.16, "Si": 2.51, "Sn": 2.51, "Zn": 14.23}, "how_its_cells_were_made": "The learned potential PET-MAD-S 1.6 cooled 6 melts of about 99 atoms (starting temperature 2900 to 3300 K) at 63 to 200 K/ps, with its pressure corrected to DFT's, to 45% of their starting temperature, and then to 300 K in a few ps. VASP, in r²SCAN+rVV10 without spin, then relaxed each glass's atoms and volume at 0 K. Springs kept the hot anions from pairing. So fast a quench leaves more disorder than a real glass has, and the composition may really crystallise or unmix.", "cell": "Number 6 of 6. One cell's values scatter about the glass's.", "atoms_in_the_cell": {"In": 24, "O": 60, "Si": 3, "Sn": 2, "Zn": 14}, "structure": {"method": "A learned potential's quench, last relaxed in r²SCAN+rVV10 by our DFT code.", "cubic_cell_side_angstrom": 10.937, "positions_angstrom": {"In": [[10.81, 1.35, 4.81], [2.92, 6.91, 2.34], [7.19, 9.36, 0.49], [4.72, 4.62, 5.64], [4.86, 2.11, 8.33], [9.77, 0.85, 1.09], [10.15, 1.22, 8.04], [8.86, 7.51, 8.19], [8.83, 6.06, 0.4], [0.01, 9.47, 9.81], [8.63, 3.42, 3.14], [4.14, 4.27, 0.34], [4.58, 9.45, 2.91], [1.54, 3.63, 7.4], [6.48, 5.4, 8.26], [4.98, 1.07, 0.43], [7.45, 0.23, 3.25], [1.71, 10.34, 7.08], [6.44, 6.16, 2.6], [6.76, 8.03, 5.31], [7.54, 2.33, 6.37], [9.56, 9.61, 5.97], [6.09, 9.18, 8.47], [1.53, 2.04, 10.27]], "O": [[6.93, 7.26, 9.01], [7.21, 7.26, 0.88], [5.89, 3.66, 7.18], [10.07, 7.43, 6.33], [10.67, 0.64, 10.08], [2.02, 8.35, 6.29], [10.4, 4.5, 3.15], [9.78, 7.42, 1.77], [6.82, 2.26, 3.57], [2.95, 0.76, 0.26], [5.63, 4.59, 3.75], [8.22, 9.53, 4.4], [5.52, 6.47, 6.3], [5.36, 8.93, 10.48], [1.04, 7.9, 3.1], [8.03, 9.88, 9.58], [5.6, 0.41, 9.33], [0.44, 10.28, 5.1], [5.43, 2.89, 10.3], [5.91, 1.04, 6.68], [2.2, 4.98, 2.79], [0.91, 1.53, 6.8], [4.37, 2.62, 4.59], [8.28, 2.23, 8.37], [10.44, 4.82, 0.15], [4.66, 6.04, 1.36], [0.26, 4.98, 5.96], [9.35, 1.41, 3.16], [8.65, 10.08, 1.77], [7.82, 4.77, 9.9], [0.42, 9.5, 1.01], [9.11, 0.92, 6.06], [10.14, 7.47, 9.78], [5.31, 9.37, 6.41], [7.91, 1.63, 0.43], [8.53, 3.75, 5.22], [4.06, 8.11, 8.36], [2.89, 2.56, 8.64], [3.34, 8.78, 1.26], [2.78, 10.63, 3.3], [8.11, 6.56, 4.31], [5.53, 10.83, 4.31], [1.57, 5.79, 8.37], [1.97, 9.85, 9.15], [5.93, 10.69, 1.71], [2.12, 4.03, 0.11], [8.58, 5.43, 7.47], [1.29, 6.94, 0.73], [7.67, 4.61, 1.72], [0.04, 3.14, 8.81], [4.73, 5.49, 9.57], [6.29, 8.14, 3.25], [3.66, 7.9, 4.12], [10.53, 10.02, 7.8], [0.45, 2.2, 1.21], [2.77, 4.72, 6.08], [4.77, 2.78, 1.89], [7.79, 8.82, 6.98], [1.39, 2.5, 4.12], [3.44, 0.26, 6.07]], "Si": [[5.03, 10.89, 5.85], [0.37, 7.96, 1.64], [5.36, 3.0, 3.38]], "Sn": [[0.74, 4.14, 1.65], [9.33, 5.58, 5.58]], "Zn": [[0.71, 5.97, 10.06], [2.9, 1.34, 4.33], [1.49, 4.41, 4.5], [7.58, 0.84, 9.58], [8.64, 8.31, 2.99], [3.91, 7.86, 6.29], [5.53, 7.0, 10.65], [0.99, 6.77, 6.72], [7.22, 3.38, 0.16], [3.45, 9.16, 10.13], [9.29, 4.0, 8.94], [3.32, 6.43, 8.66], [1.88, 9.09, 4.37], [2.15, 10.42, 1.48]]}}, "density": {"method": "The volume that VASP's r²SCAN+rVV10 gave after the learned potential's quench.", "known_error": "It was 4% from the measured density (root mean square) in 45 oxide glasses and dense films.", "g_per_cm3": 6.29}, "thermal_conductivity": {"method": "Calculated by the harmonic theory of Allen and Feldman, in r²SCAN+rVV10 without spin, by our plane-wave PAW DFT code. That relaxed the cell's atoms again at its volume, to 0.003 eV/Å, and found its force constants by perturbation theory, at 500 eV and Γ. They were interpolated to 4×4×4 wavevectors, with the long-ranged forces of the Born charges. A mode's diffusivity sums its couplings to the others by the heat flux, and we gave that sum's delta function a Gaussian's standard deviation of 0.98 meV, which is four spacings of the lower half of the modes. The modes have Bose–Einstein statistics, and the structure is frozen at every temperature. Anharmonicity, the long free paths of sound waves, any electrons' heat and a film's interfaces are left out.", "known_error": "It usually reads low, and it failed its check on films. For about 55 bulk oxide glasses at room temperature, it gave a median 0.8 of the measured value, and 0.65 to 1.1 for eight in ten. About a quarter of those were measured as diffusivities, which we multiplied by our own heat capacities. For 19 oxide and nitride films the median was 0.8 too, but that range was 0.5 to 1.6, and it predicted the changes between one laboratory's films no better than assuming none. In–Zn and In–Ga–Zn oxides read 0.45 to 0.75, and no oxide of Hf or Zr could be checked. Other temperatures are nearly unchecked, and the cold values can be much lower still, as Si₃N₄'s was at 100 K.", "at_300_k_w_per_m_k": 0.782, "along_x_y_and_z_at_300_k_w_per_m_k": [0.824, 0.747, 0.776], "by_temperature_w_per_m_k": {"100 K": 0.441, "150 K": 0.58, "200 K": 0.674, "250 K": 0.738, "300 K": 0.782, "400 K": 0.834, "500 K": 0.862, "600 K": 0.879}}, "dielectric_response": {"method": "Perturbation theory in r²SCAN+rVV10 by our DFT code, on a shifted 2×2×2 mesh, with the ions' part from the harmonic modes at Γ. One soft mode can dominate that part in a cell.", "known_error": "These weren't themselves checked against measurements. In 356 oxide cells both constants were a median 2% above those of a method in VASP, whose static constant erred by about 25% against measured oxides. That one was 1.6 to 1.8 times too high for five of nine films with much La or Zr, and only 0.4 to 0.6 of the four highest measured constants, those of Nb₂O₅, SrTa₂O₆, LaLuO₃ and a bismuth borate.", "electronic_dielectric_constant": 4.33, "static_dielectric_constant": 14.2, "mean_born_charges_e": {"In": 3.26, "O": -2.1, "Si": 3.3, "Sn": 3.97, "Zn": 2.13}}, "notes_on_the_results": {"remarks": ["1 of the 6 melts showed Bragg peaks at first, and ended amorphous only when cooled again, faster."]}, "run_times": ["r²SCAN+rVV10 relaxation, perturbation theory with a field and Allen–Feldman sums in our DFT code (103 atoms): 716 s on 16 vCPUs (AMD EPYC)."]}